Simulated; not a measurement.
{"formula": "Ti6Ga2Al", "space_group": "P-62m", "property": "relaxed structure and formation energy", "method": {"name": "r²SCAN", "program": "dft", "known_error": "On alloys and other crystals with few anions or none in our tests, it missed measured formation enthalpies by 0.05 eV per atom and volumes by 1.5% on average. Its competing phases and elements may have used any of our builds. Put on one zero, their energies agreed within 0.13 meV per atom in nine of ten, but about one magnetic run in fifty ended in another state."}, "notes": ["A learned potential took the relaxation's first steps, and DFT finished it. No distortion of lower symmetry was looked for, except any that an order of spins or orbitals brings, so the crystal may be unstable against one.", "The hull is built from a list of measured and predicted phases of these elements, in the same method. Most of those were relaxed by a learned potential and then loosely by DFT, which in a few left the potential's cell as it was.", "In our tests the cohesive energies of 22 transition metals missed by 0.4 eV per atom on average, and a compound carries its elements' errors in proportion.", "The states at the Fermi level are averaged over about 0.1 eV.", "A label such as Ti1 counts that element's sites, in the structure's order.", "The formation energy is relative to ω-Ti (lower in r²SCAN than its usual form), α-Ga and fcc Al.", "Our list of phases has no other structure of this formula, so none was compared."], "caution": "Some of these results are doubtful; see the notes after them.", "structure": {"cell": {"a": 7.357, "c": 3.218}, "sites": [["Ti", "3f", 0.2835, 0, 0], ["Ti", "3g", 0.614, 0, 0.5], ["Ga", "2c", "1/3", "2/3", 0], ["Al", "1b", 0, 0, 0.5]], "relaxed_in": "r²SCAN", "before_relaxation": {"source": "a calculated one from the Alexandria database", "space_group": "P-62m", "cell": {"a": 7.425, "c": 3.165}, "sites": [["Ti", "3f", 0.2836, 0, 0], ["Ti", "3g", 0.6159, 0, 0.5], ["Ga", "2c", "1/3", "2/3", 0], ["Al", "1b", 0, 0, 0.5]]}}, "values": {"formation_energy_eV_per_atom": -0.342, "energy_above_hull_meV_per_atom": 85, "cohesive_energy_eV_per_atom": 4.49, "band_gap_eV": 0.0, "states_at_fermi_level_per_eV_per_atom": 0.76, "unenhanced_sommerfeld_coefficient_mJ_per_K2_per_mol_of_atoms": 1.79, "density_g_per_cm3": 4.99, "volume_Å3_per_atom": 16.76, "magnetic_order": "antiferromagnetic", "kind_of_order_is_decided_in_this_method": true, "net_moment_μB_per_formula_unit": 0.0, "dimensions_of_bonding": 3, "is_polar": false, "nearest_neighbours_Å": {"Ti–Al": 2.63, "Ti–Ga": 2.65}, "neighbours": {"Ti1": "2 Al at 2.63 Å, 2 Ga at 2.65 Å and 8 Ti (2 at 2.92, 4 at 3.01 and 2 at 3.22 Å)", "Ti2": "4 Ga at 2.79 Å, 1 Al at 2.84 Å and 8 Ti (2 at 2.92, 4 at 3.01 and 2 at 3.22 Å)", "Ga": "9 Ti (3 at 2.65 and 6 at 2.79 Å) and 2 Ga at 3.22 Å", "Al": "9 Ti (6 at 2.63 and 3 at 2.84 Å)"}, "shortest_distances_of_other_pairs_Å": {"Al–Al": 3.22}, "lowest_mixture_of_other_formulas": [{"formula": "Ti5Ga3", "space_group": "I4/mcm", "share_of_atoms": 0.593, "formation_energy_eV_per_atom": -0.507, "structure_is_from": "the Materials Project"}, {"formula": "Ti3Al", "space_group": "P6_3/mmc", "share_of_atoms": 0.37, "formation_energy_eV_per_atom": -0.296, "structure_is_from": "the Materials Project"}, {"formula": "TiAl", "space_group": "P4/mmm", "share_of_atoms": 0.037, "formation_energy_eV_per_atom": -0.444, "structure_is_from": "the Materials Project"}], "energy_above_that_mixture_meV_per_atom": 85}, "notes_on_the_results": {"notes": ["Only some starts reach its moments, and DFT often gives such a metal moments that the real one lacks, so this one's may not be real."]}, "run_times": {"relaxation_and_ground_state": ["The learned potential PET-MAD, first guess at the structure, which DFT may not use (9 atoms): 13 s on 4 vCPUs (AMD EPYC).", "r²SCAN single point, 10 runs: from 10 s (9 atoms, 324 k-points, light settings) to 44 s (18 atoms, 162 k-points, spin-polarised, light settings) on 4 vCPUs (AMD EPYC), summing to 3.4 min.", "r²SCAN single point, 4 runs (18 atoms, spin-polarised): from 28 s (392 k-points) to 58 s (216 k-points, light settings) on 16 vCPUs (AMD EPYC), summing to 2.7 min.", "r²SCAN relaxation, 2 runs (9 atoms, 300 k-points, 6 steps): 18 s each on 4 vCPUs.", "r²SCAN relaxation, 2 runs: 13 s (9 atoms, 784 k-points, 4 steps) and 37 s (18 atoms, 150 k-points, spin-polarised, 5 steps) on 16 vCPUs (AMD EPYC).", "r²SCAN single point with band energies (18 atoms, 392 k-points, bands at 84 k-points, spin-polarised): 51 s on 16 vCPUs (AMD EPYC).", "Together these used 87 vCPU-minutes."]}}